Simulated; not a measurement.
{"formula": "GeO2", "space_group": "P4_2/mnm", "property": "barrier to an ion's migration", "of": {"ion": "O", "charge": -2, "mechanism": "vacancy", "path": "the easiest"}, "method": {"name": "HSE06 in a supercell, on paths from nudged elastic bands in the learned potential PET-MAD", "program": "The DFT code, with UPET 0.3.1 and ASE 3.30 for the paths", "known_error": "In our tests on 21 barriers of charged defects in insulators, nearly all of them vacancies, HSE06 missed the measured one by 0.16 eV on average and was too low in 17, where r²SCAN missed by 0.13 eV."}, "notes": ["The barrier is the least energy, above the lowest form of one isolated vacancy, at which the hops that were found join into an endless path. The energy to make the vacancy, its binding to other defects, and zero-point motion are left out.", "The potential's own figures and the size corrections come from structures that the learned potential PET-MAD relaxed and DFT didn't. The potential was trained on r²SCAN, and has no notion of charge.", "Each energy has its own size correction, for the strain between the defect and its periodic copies, which the potential finds in a cell of 288 atoms. By a sum over point charges, the charge's interaction with its copies makes the barrier too high by about 0.6 eV divided by the static permittivity, which wasn't calculated.", "HSE06 samples the supercell's whole zone with one special k-point.", "The search follows a limited number of forms and hops, and can miss a lower path.", "Fixed settings of the search for hops, unless a run says otherwise: BFGS relaxes the defect's forms to 0.015 eV/Å or for 150 steps, whichever comes first. Each hop is first relaxed halfway along, in up to 5 of the roomiest ways past the atoms in between. Only hops that may bear on a barrier, and a few more, get a band, by one of those ways. Another way gets one only if its middle lies below that band's top, so a lower way can be missed. A band starts with 5 to 9 images between its ends, and has springs of 1 eV/Å² and the improved tangent. FIRE moves it to 0.3 eV/Å or for 25 steps, and then, with its top image climbing and looser limits for the others, to 0.04 eV/Å or for 80 steps. A band that passes a resting place is split there. A top image that hasn't settled is then moved on its own, by BFGS. A hop is given up if its ends relax to other places, if over 0.12 eV/Å is left on its top image, or if an atom jumps over 2.2 Å between images. In a larger cell BFGS relaxes each form and saddle to 0.01 eV/Å or for 110 steps, with a saddle kept from moving along its unstable mode, or along its band if none is found. It counts as lost there if its fastest atom's distance to one of its 4 nearest neighbours changes by over 0.3 Å. Any band still running 120 minutes into the search is stopped, and so is any relaxation at 180 minutes.", "Fixed settings of the denser bands in PET-MAD: up to 12 hops that still have no saddle, and may decide the easiest path or the barrier that was asked for, get such bands from two starts, and keep the lower. Those have 7 to 35 images between their ends, whatever number the run has set, and springs of 5 eV/Å². FIRE moves them whole for up to 250 steps, and only then do their top images climb, by BFGS. They are given up 220 minutes into the search, and in this potential the search's other two limits on time are 180 minutes longer than usual.", "Fixed settings of DFT's correction of a hop: it takes up to 10 quasi-Newton steps, which start from the potential's force constants and move no atom over 0.2 Å. They end once the next is predicted to change the energy by under 0.02 eV, or 0.06 after the last that is allowed, and that change is added. A saddle whose first forces reach 0.15 eV/Å (rms) is also tested by a step off it, if any step is left. HSE06 takes its own such steps after the semilocal functional's, from that one's geometry and force constants wherever it has settled the cell.", "The remaining notes are on the crystal's structure and ground state.", "The gap in r²SCAN is typically 20 to 30% too narrow, by our tests."], "caution": "Some of these results are doubtful; see the notes after them.", "values": {"barrier_eV": 1.68, "path_crosses_the_crystal": "in all three directions", "hops_calculated_in_DFT": [{"between": "two O sites", "length_Å": 2.68, "saddle_above_the_lowest_form_eV": 1.68}], "neighbours_of_the_moving_ion": {"at_the_limiting_saddle": "1 Ge at 1.75 Å, 1 more Ge at 2.14 Å and 5 O at 2.38 to 2.65 Å", "nearest_other_atom_there": "Ge at 2.40 Å", "nearest_Ge_there_had_they_not_moved": "1.58 Å", "nearest_Ge_when_it_is_on_its_lattice_site": "3 at 1.88 to 1.91 Å"}, "size_correction_in_the_barrier_eV": -0.11, "by_the_learned_potential_alone": {"barrier_eV": 1.8, "energies_along_the_limiting_hop_without_size_correction_eV": [0.0, 0.37, 1.27, 1.91, 1.45, 0.58, 0.01], "limiting_hop_bows_by_Å": 0.2}}, "structure": {"cell": {"a": 4.411, "c": 2.87}, "sites": [["Ge", "2a", 0, 0, 0], ["O", "4f", 0.306, 0.306, 0]], "relaxed_in": "r²SCAN", "starting_structure": "a calculated one from the Materials Project"}, "ground_state": {"method": "r²SCAN", "program": "dft", "energy_above_hull_meV_per_atom": 0, "magnetic_order": "none"}, "notes_on_the_results": {"notes": ["The supercell has 72 atoms and repeats every 8.8 Å, with the crystal's lattice held. The vacancy is made by removing O²⁻, against a uniform background charge, so no polaron goes with it. O has covalent bonds here, so a real vacancy may take a lower charge. The lattice is r²SCAN's, and HSE06's own could give another barrier. The potential has no notion of charge, so its own energies may be those of another charge.", "For comparison, r²SCAN by the DFT code puts the limiting saddle 1.68 eV above the same form of the vacancy, with the same correction for the cell's size, where HSE06 has 1.68.", "On the vacancy and the saddle as r²SCAN had relaxed them, HSE06 found forces of 0.08 and 0.08 eV/Å (rms), for which the change from relaxing, under 0.02 eV, was only estimated.", "Of 6 candidate hops, the potential has a finished band for 3. The search dropped 1 of the 6 beforehand, for lying over about 8 eV halfway or for sliding to another resting place. With no correction for the cell's size, it has the limiting hop's top at 1.91 eV. The lowest hops that this calculation left to the potential are one of 2.42 Å along ⟨110⟩, with its top at 1.14 eV; one of 2.87 Å along c, at 2.96 eV. Those with no finished band include one of 3.20 Å in the ab plane, whose roughly relaxed middle lies at 5.02 eV.", "In the supercell the potential has 1.91 eV for the saddle that limits its own easiest path, and on the same structures, with no atom moved, a second potential, PET-OMat, has 1.80 eV.", "The remaining notes are on the crystal's structure and ground state.", "The crystal's relaxation began in space group Pnnm with 6 atoms in the primitive cell, and ended within 0.03 Å of the higher symmetry of space group P4_2/mnm."]}, "run_times": {"this_property": ["HSE06 single point, 3 runs: from 7 s (6 atoms, 108 k-points) to 32 s (71 atoms, 1 k-point, charged cell) on 16 vCPUs (AMD EPYC), summing to 66 s.", "r²SCAN single point, 3 runs: from 4 s (6 atoms, 108 k-points) to 15 s (71 atoms, 1 k-point, charged cell) on 4 vCPUs (AMD EPYC), summing to 33 s.", "The learned potential PET-MAD, relaxations and nudged elastic bands for a vacancy's hops, then single points of the smaller cell in PET-OMat (71 atoms, at least 3 paths, minima and saddles relaxed again with 287 atoms): 3.3 min on 16 vCPUs (Intel Xeon).", "The learned potential PET-MAD, finite-difference Hessian to precondition DFT's steps, 2 runs (71 atoms): 75 to 76 s each on 4 vCPUs (AMD EPYC).", "r²SCAN single point, 2 runs (71 atoms, 1 k-point, charged cell): 14 to 15 s each on 4 vCPUs (AMD EPYC).", "Together these used 85 vCPU-minutes."]}}